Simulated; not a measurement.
{"material": "amorphous SiO₂/largely crystalline HfO₂ with an oxide layer of 75% Sr and 25% Y", "family": "dipole layers between amorphous silica and largely crystalline hafnia", "design": {"dopant": "Y", "codopant": "Sr", "share": 75}, "added_cations_1e14_per_cm2": {"Sr": 5.44, "Y": 1.81}, "method": "Learned potentials made this structure. NEP89 quenched the two films, and PET-MAD relaxed them, and then, with every mass set to 25 u, melted the middle of the stack at 5000 K, held it at 3200 K for 4.5 ps, cooled it to 1400 K in 9 ps and then to 100 K, and relaxed it. r²SCAN at 500 eV (PAW, Γ point, dipole correction) then relaxed it for up to 12 steps, towards 0.12 eV/Å. Atoms tagged 0 stayed where the potentials put them, and those tagged 2 moved as one body. The undoped stacks' and crystalline oxides' values were calculated beforehand in the DFT code, with the same PAW files. A threshold shift is the vacuum step of a blank, which is the same stack with a layer of HfO₂, less this stack's.", "check_against_measurements": "This method missed its check: for six elements, differences between mean shifts were 0.32 V off, where 0.25 was allowed and predicting no change gives 0.44. That supports a large change's direction, and not its size. The other quantities are unchecked. Measured with Sr alone, in other stacks: the most negative of five caps of unknown dose (Kirsch et al., Applied Physics Letters, 2008), whose shifts were 0.25 to 0.6 V in size (Sivasubramani et al., VLSI Symposium 2007). Measured with Y alone, in other stacks: −0.14 V for 0.1 nm of its oxide, and −0.22 V for 0.7 nm (Zheng et al., IEEE Transactions on Electron Devices, 2022).", "limits": "There is no silicon channel, gate metal or fixed charge, and the layer was put at the interface by hand. The potentials have no explicit long-range electrostatics. PET-MAD's energies favour large dipoles more than r²SCAN's do, so it probably exaggerates differences between layers. The slab's free faces can set its gap. The melt's height is fixed by an assumed volume for each oxide, which the added thickness mostly repeats.", "note": "This is one small glass. Its step scatters from glass to glass by 0.6 to 1.2 V, depending on the layer, so only the mean of many is a prediction. A state's shares are as the DFT code divides it among the atoms, and another division would give other shares.", "zero_of_the_shifts": "The blank only adds HfO₂ to HfO₂, which should shift nothing, yet its vacuum step lies 0.26 ± 0.05 V from that of the stack with no layer, for an unknown cause. So the zero of these shifts is unsure by about that much, and those from the blank were mostly more negative than the measured ones.", "threshold_shift_of_all_cells_V": {"mean": -1.021, "standard_error": 0.069, "cells": 126, "mean_from_the_stack_with_no_layer": -0.76}, "r2SCAN": {"vacuum_step_hafnia_less_silica_eV": -0.586, "slab_gap_eV": 3.961, "highest_filled_state_shares": {"O": 0.95, "Si": 0.0, "Hf": 0.03, "Sr": 0.02, "Y": 0.01}, "lowest_empty_state_shares": {"O": 0.68, "Si": 0.23, "Hf": 0.01, "Sr": 0.08, "Y": 0.0}, "threshold_shift_V": -1.007, "largest_force_left_eV_per_angstrom": 0.082, "dopants": {"Sr": {"effective_coordination_number": 4.73, "oxygen_bond_angstrom": 2.509, "share_of_its_oxygens_on_Si": 0.39, "share_of_its_oxygens_on_Hf": 0.65}, "Y": {"effective_coordination_number": 6.54, "oxygen_bond_angstrom": 2.341, "share_of_its_oxygens_on_Si": 0.36, "share_of_its_oxygens_on_Hf": 0.71}}, "Si_O_Si_bridges": 44, "oxygens_on_one_Si": 8, "O_O_bonds": 0}, "structure_from_the_learned_potentials": {"cell_angstrom": [10.5, 10.5, 29.0], "elements": "O O O Si O Si O Si O O O Si Si O Si O Si O O Si O O O Si Si O O O Si Si O Si O Si O Si O Si O Si O O Si O Si O O O O Si O O O O O O O O O O Si O Si O Si O O O O O Si O O O O O Hf O Hf Hf Hf Hf O O O O Hf O O Hf O O Hf O O Hf O O Hf O O O Hf O O O O Hf O Hf Hf O O O Hf O Hf O Hf O Hf O O Hf O O O O O O O O O O Hf Hf O Hf O Hf O O Hf O O Sr Sr O Y Sr O Sr O Y O O O O Sr O Sr", "tags": "00010110010111000001011011011100011010101001101101001010110000110101000111112111221121212222221222112111212122122211121211122221211211212212211211111111111111111", "positions_angstrom": [[5.747, 2.725, 7.577], [1.735, 3.892, 5.608], [0.318, 4.396, 7.755], [6.263, 3.05, 9.094], [6.294, 5.914, 7.437], [4.613, 3.608, 11.572], [1.456, 3.692, 9.915], [0.259, 4.372, 6.128], [9.318, 0.576, 5.347], [8.835, 4.92, 12.636], [5.131, 6.697, 5.341], [9.834, 8.551, 11.203], [0.699, 4.961, 9.205], [0.576, 2.017, 11.974], [8.843, 1.992, 6.007], [10.344, 5.91, 5.724], [7.461, 5.685, 8.539], [9.013, 8.357, 5.987], [1.593, 8.544, 7.711], [6.849, 7.949, 10.668], [6.5, 4.325, 5.386], [5.7, 8.81, 9.794], [8.376, 1.574, 12.049], [5.953, 2.95, 5.988], [1.654, 7.921, 9.192], [6.95, 7.116, 15.248], [3.918, 0.04, 8.574], [9.976, 5.333, 10.208], [10.035, 5.53, 11.858], [4.322, 8.936, 8.94], [9.634, 3.344, 5.517], [9.035, 6.769, 6.189], [1.346, 0.962, 8.379], [1.498, 3.331, 11.489], [5.696, 2.523, 12.22], [6.416, 5.857, 5.808], [0.425, 8.532, 10.012], [2.049, 9.017, 6.228], [6.722, 1.753, 9.977], [10.226, 0.905, 8.41], [7.059, 6.513, 9.878], [4.352, 7.884, 7.68], [3.193, 3.701, 6.337], [1.632, 6.299, 9.117], [7.589, 6.659, 16.651], [0.735, 9.336, 5.371], [3.054, 8.454, 9.885], [4.61, 4.815, 12.579], [9.304, 1.963, 7.576], [6.787, 1.406, 11.604], [8.743, 6.346, 7.761], [9.842, 10.011, 7.683], [0.952, 4.659, 12.274], [4.4, 3.028, 5.424], [8.333, 8.67, 10.6], [3.531, 5.275, 6.818], [5.048, 3.737, 9.994], [3.076, 2.874, 11.757], [7.236, 1.981, 5.672], [2.794, 10.474, 6.336], [9.833, 9.723, 6.083], [7.792, 6.409, 5.233], [9.81, 1.025, 11.519], [9.179, 6.442, 16.639], [3.943, 6.858, 6.444], [9.76, 1.021, 9.924], [7.516, 4.09, 8.856], [10.126, 7.194, 12.073], [2.828, 7.73, 5.63], [3.059, 2.506, 7.459], [2.815, 0.906, 7.688], [6.203, 0.047, 12.19], [6.984, 2.817, 17.987], [0.307, 10.308, 18.432], [8.954, 5.412, 19.651], [0.856, 7.704, 17.965], [0.409, 5.556, 23.336], [1.999, 4.14, 16.048], [7.204, 1.602, 19.599], [0.544, 1.404, 19.572], [2.16, 8.22, 22.232], [7.408, 5.556, 23.336], [5.522, 1.59, 15.526], [8.784, 2.69, 16.029], [7.41, 6.809, 21.753], [2.285, 0.213, 19.9], [9.158, 8.22, 22.234], [5.58, 2.788, 20.134], [7.407, 4.085, 21.948], [5.656, 2.969, 22.238], [0.408, 9.335, 21.949], [9.157, 4.408, 23.764], [7.41, 0.304, 23.342], [7.406, 1.558, 21.761], [8.142, 10.337, 15.191], [0.409, 0.303, 23.343], [5.663, 9.657, 23.764], [2.159, 4.406, 23.766], [2.105, 3.799, 17.995], [2.151, 2.763, 20.025], [7.411, 9.337, 21.945], [5.746, 8.057, 20.091], [7.445, 6.654, 19.632], [5.706, 5.527, 19.654], [5.654, 1.601, 23.715], [5.648, 0.258, 19.809], [2.157, 6.849, 23.704], [0.227, 6.71, 19.579], [5.658, 6.851, 23.706], [3.907, 5.556, 23.334], [5.4, 4.239, 18.049], [3.905, 4.083, 21.946], [9.156, 9.655, 23.767], [9.16, 1.599, 23.715], [2.115, 9.278, 18.375], [9.149, 2.314, 19.929], [3.886, 10.498, 15.747], [2.156, 1.596, 23.717], [7.343, 1.311, 16.262], [5.656, 4.41, 23.76], [3.924, 1.423, 19.595], [3.388, 5.337, 18.537], [2.33, 9.321, 16.353], [2.156, 2.966, 22.241], [0.408, 6.808, 21.751], [3.909, 6.809, 21.751], [2.161, 9.654, 23.762], [4.871, 4.957, 16.317], [9.161, 6.849, 23.708], [7.516, 0.221, 18.062], [2.168, 7.768, 20.111], [0.408, 1.556, 21.759], [0.655, 5.029, 18.594], [4.018, 8.033, 18.141], [9.156, 2.968, 22.24], [4.059, 6.791, 19.699], [3.906, 1.557, 21.759], [5.661, 8.22, 22.232], [9.128, 7.952, 20.058], [3.911, 0.303, 23.342], [3.913, 9.336, 21.948], [0.57, 2.446, 17.819], [5.709, 9.367, 18.279], [0.408, 4.083, 21.949], [7.234, 7.822, 17.853], [6.771, 5.585, 13.361], [3.653, 0.269, 12.409], [2.8, 1.274, 14.603], [6.506, 9.153, 14.154], [2.93, 6.66, 16.336], [3.941, 0.088, 17.954], [9.416, 9.003, 17.034], [6.508, 7.716, 12.218], [9.152, 4.118, 17.792], [4.327, 9.399, 14.127], [5.718, 9.56, 16.31], [10.112, 9.983, 12.019], [7.169, 5.357, 17.564], [4.05, 3.374, 14.779], [3.924, 2.749, 18.002], [0.546, 2.264, 15.239]]}, "structure_after_r2SCAN": {"cell_angstrom": [10.5, 10.5, 29.0], "elements": "O O O Si O Si O Si O O O Si Si O Si O Si O O Si O O O Si Si O O O Si Si O Si O Si O Si O Si O Si O O Si O Si O O O O Si O O O O O O O O O O Si O Si O Si O O O O O Si O O O O O Hf O Hf Hf Hf Hf O O O O Hf O O Hf O O Hf O O Hf O O Hf O O O Hf O O O O Hf O Hf Hf O O O Hf O Hf O Hf O Hf O O Hf O O O O O O O O O O Hf Hf O Hf O Hf O O Hf O O Sr Sr O Y Sr O Sr O Y O O O O Sr O Sr", "tags": "00010110010111000001011011011100011010101001101101001010110000110101000111112111221121212222221222112111212122122211121211122221211211212212211211111111111111111", "positions_angstrom": [[5.747, 2.725, 7.577], [1.735, 3.892, 5.608], [0.318, 4.396, 7.755], [6.246, 3.079, 9.07], [6.294, 5.914, 7.437], [4.562, 3.695, 11.452], [1.399, 3.707, 9.892], [0.259, 4.372, 6.128], [9.318, 0.576, 5.347], [8.764, 4.951, 12.575], [5.131, 6.697, 5.341], [9.826, 8.571, 11.195], [0.669, 4.991, 9.199], [0.508, 2.055, 11.932], [8.843, 1.992, 6.007], [10.344, 5.91, 5.724], [7.461, 5.685, 8.539], [9.013, 8.357, 5.987], [1.593, 8.544, 7.711], [6.85, 7.965, 10.61], [6.5, 4.325, 5.386], [5.741, 8.831, 9.71], [8.308, 1.593, 12.004], [5.953, 2.95, 5.988], [1.664, 7.936, 9.201], [6.8, 7.281, 14.954], [3.918, 0.04, 8.574], [9.939, 5.383, 10.179], [9.985, 5.56, 11.835], [4.338, 8.941, 8.925], [9.634, 3.344, 5.517], [9.035, 6.769, 6.189], [1.346, 0.962, 8.379], [1.45, 3.36, 11.462], [5.726, 2.71, 12.118], [6.416, 5.857, 5.808], [0.461, 8.577, 10.038], [2.049, 9.017, 6.228], [6.7, 1.776, 9.915], [10.226, 0.905, 8.41], [7.055, 6.512, 9.861], [4.352, 7.884, 7.68], [3.193, 3.701, 6.337], [1.622, 6.317, 9.118], [7.398, 6.823, 16.36], [0.735, 9.336, 5.371], [3.073, 8.464, 9.875], [4.48, 4.961, 12.37], [9.304, 1.963, 7.576], [6.715, 1.491, 11.543], [8.743, 6.346, 7.761], [9.842, 10.011, 7.683], [0.904, 4.686, 12.247], [4.4, 3.028, 5.424], [8.344, 8.67, 10.548], [3.531, 5.275, 6.818], [4.986, 3.771, 9.874], [3.041, 2.917, 11.671], [7.236, 1.981, 5.672], [2.794, 10.474, 6.336], [9.833, 9.723, 6.083], [7.792, 6.409, 5.233], [9.746, 1.042, 11.503], [8.981, 6.581, 16.376], [3.943, 6.858, 6.444], [9.739, 1.009, 9.91], [7.516, 4.09, 8.856], [10.119, 7.217, 12.064], [2.828, 7.73, 5.63], [3.059, 2.506, 7.459], [2.815, 0.906, 7.688], [6.029, 0.152, 12.031], [6.698, 2.978, 17.578], [0.06, 10.52, 18.028], [8.707, 5.597, 19.308], [0.608, 7.906, 17.565], [0.14, 5.753, 22.925], [1.733, 4.319, 15.676], [6.943, 1.798, 19.2], [0.285, 1.605, 19.178], [1.891, 8.418, 21.821], [7.139, 5.754, 22.925], [5.294, 1.733, 15.122], [8.511, 2.893, 15.648], [7.141, 7.006, 21.342], [2.026, 0.418, 19.504], [8.889, 8.417, 21.824], [5.306, 2.991, 19.718], [7.138, 4.282, 21.538], [5.387, 3.166, 21.828], [0.139, 9.532, 21.538], [8.888, 4.606, 23.353], [7.141, 0.502, 22.931], [7.137, 1.756, 21.35], [7.936, 10.518, 14.865], [0.14, 0.501, 22.932], [5.394, 9.854, 23.353], [1.89, 4.604, 23.355], [1.846, 4.0, 17.621], [1.894, 2.962, 19.612], [7.142, 9.535, 21.534], [5.472, 8.248, 19.69], [7.19, 6.816, 19.267], [5.434, 5.724, 19.262], [5.384, 1.798, 23.304], [5.386, 0.459, 19.437], [1.888, 7.046, 23.293], [-0.042, 6.92, 19.176], [5.389, 7.049, 23.295], [3.638, 5.754, 22.924], [5.141, 4.433, 17.657], [3.636, 4.281, 21.535], [8.887, 9.853, 23.356], [8.891, 1.796, 23.304], [1.86, 9.472, 17.992], [8.887, 2.535, 19.511], [3.651, 10.642, 15.396], [1.887, 1.794, 23.306], [7.095, 1.499, 15.898], [5.387, 4.608, 23.35], [3.667, 1.622, 19.191], [3.155, 5.522, 18.104], [2.061, 9.512, 15.973], [1.887, 3.164, 21.83], [0.139, 7.005, 21.34], [3.64, 7.006, 21.34], [1.892, 9.852, 23.351], [4.689, 5.143, 15.897], [8.892, 7.047, 23.297], [7.285, 0.4, 17.709], [1.909, 7.973, 19.698], [0.139, 1.754, 21.348], [0.413, 5.229, 18.234], [3.771, 8.211, 17.729], [8.887, 3.166, 21.829], [3.795, 6.98, 19.286], [3.636, 1.755, 21.348], [5.392, 8.418, 21.821], [8.857, 8.156, 19.643], [3.642, 0.501, 22.931], [3.644, 9.534, 21.537], [0.297, 2.656, 17.432], [5.465, 9.552, 17.937], [0.139, 4.281, 21.538], [7.002, 8.002, 17.507], [6.644, 5.577, 13.296], [3.432, 0.282, 12.104], [2.566, 1.386, 14.248], [6.297, 9.264, 13.916], [2.662, 6.861, 15.907], [3.698, 0.265, 17.58], [9.151, 9.213, 16.69], [6.448, 7.757, 12.13], [8.924, 4.281, 17.463], [4.084, 9.471, 13.826], [5.502, 9.743, 15.972], [10.067, 10.007, 12.008], [6.936, 5.518, 17.228], [3.762, 3.506, 14.49], [3.66, 2.933, 17.568], [0.281, 2.411, 14.922]]}, "run_times": ["melt and quench of 2 cells with the learned potential PET-MAD, 64 runs (161 atoms): 2,506 to 7,075 s each on 4 vCPUs (AMD EPYC, Intel Xeon).", "r²SCAN relaxation, 128 runs (161 atoms): 135 to 1,122 s each on 16 vCPUs (AMD EPYC, Intel Xeon).", "HSE06 single point, 4 runs (161 atoms): 545 to 1,214 s each on 16 vCPUs (AMD EPYC, Intel Xeon)."]}